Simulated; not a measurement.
{"formula": "BiSbTe3", "space_group": "P2/m", "property": "core-level binding energy in X-ray photoemission", "of": {"line": "Sb 3d5/2"}, "method": {"name": "HSE06 without the valence electrons' spin–orbit coupling, with a core electron taken out of one atom in a supercell of 40 atoms, and the valence electrons relaxed (ΔSCF)", "program": "dft", "known_error": "In our tests without moments, this calculation in HSE06 put 15 measured lines of elements past Ti too low by 0.4 to 2.8 eV, so only differences between one element's crystals should be set against measurements."}, "notes": ["The hole leaves the supercell charged. The DFT code adds 0.06 eV for its periodic images, with the electrons' permittivity of 20.7 to 33.9 that it gives in r²SCAN.", "Counted from the valence band's top, an energy tells as much of that top as of the atom's charge, and a spectrum that is counted from the Fermi level would lie higher.", "If the valence band's top is mainly of the p states of Te, spin–orbit coupling would raise it, and the energy with it, by tenths of an eV.", "The energies are the calculation's own, with no measured line to set their scale. In the supercell, the DFT code's search for a lower state of the electrons was off. Satellites, vibrations and surfaces are left out.", "The remaining notes are on the crystal's structure and ground state.", "The ground state's two gaps alone don't show whether spin–orbit coupling has inverted the bands.", "Without spin–orbit coupling, the gap in r²SCAN+rVV10 of a compound of Pb, Bi or Po can be far wider than the real one, as it is in PbTe and Bi₂Te₃.", "With spin–orbit coupling a gap in r²SCAN+rVV10 is usually too narrow, unless the bands are inverted, so it needn't be nearer the real one than the gap without."], "values": {"binding_energy_from_the_valence_band_top_eV": 526.01, "counted_from": "the valence band's top"}, "structure": {"cell": {"a": 7.521, "b": 4.338, "c": 10.715, "beta": 103.49}, "sites": [["Bi", "2m", 0.3964, 0, 0.1946], ["Sb", "2n", 0.1015, 0.5, 0.8087], ["Te", "1a", 0, 0, 0], ["Te", "1e", 0.5, 0.5, 0], ["Te", "2m", 0.207, 0, 0.6467], ["Te", "2n", 0.2762, 0.5, 0.3593]], "relaxed_in": "r²SCAN+rVV10", "starting_structure": "an ordered model of a disordered alloy, made by putting other elements into a structure from the Materials Project or the Crystallography Open Database and relaxing it with the learned potential PET-OMat"}, "ground_state": {"method": "r²SCAN+rVV10", "program": "dft", "energy_above_hull_meV_per_atom": 0, "magnetic_order": "none"}, "notes_on_the_results": {"notes": ["The same calculation in plain r²SCAN gives 528.58 eV. Part of that difference is the core's own, and alike in all of the element's crystals."]}, "run_times": {"this_property": ["HSE06 single point (10 atoms, 36 k-points): 26 s on 16 vCPUs (AMD EPYC).", "r²SCAN DFPT permittivity and Born charges with their ground state (10 atoms, 96 k-points, 675-point k-mesh for the density and further k-points of its own for the field's response): 5.7 min on 16 vCPUs (AMD EPYC).", "pydefect, image-charge correction: 2 s on 4 vCPUs (Intel Xeon).", "HSE06 ΔSCF core-level binding energy from a ground state and a spin-polarised core-hole run (40 atoms, 9 k-points): 61 min on 32 vCPUs (Intel Xeon).", "r²SCAN+rVV10 single point (10 atoms, 36 k-points): 9 s on 4 vCPUs (AMD EPYC).", "r²SCAN single point (10 atoms, 36 k-points): 14 s on 4 vCPUs (AMD EPYC).", "r²SCAN ΔSCF core-level binding energy from a ground state and a spin-polarised core-hole run (40 atoms, 9 k-points): 3.2 min on 16 vCPUs (AMD EPYC).", "Together these used 35 vCPU-hours."]}}